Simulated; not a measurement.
{"series": "Sc(acac)* → Sc(CH3C(O)CHC(CH2)O)* + H* (acac is acetylacetonate, C5H7O2), on the clean faces of conductors", "what_changes": "the face", "about": "These values are gathered from the members' own records, and the series may have further members that aren't given here. A pair of members is compared in the methods that have both. The methods disagree on it if two put it in opposite orders, each by more than any stated margin, and it's otherwise too close to tell if one is within that margin. Signs are counted likewise. A percentage is null where the mean size is within the margin. Agreement between methods doesn't show that they're right.", "quantities": [{"quantity": "the reaction's energy, in eV", "methods_and_checks": ["Plane-wave PAW DFT. rev-vdW-DF2 made the structures and vibrations, from starts that learned potentials proposed, and r²SCAN+rVV10, optB88-vdW and RPBE are single points on those structures. optB88-vdW is close kin to rev-vdW-DF2, so their agreement shows little, and RPBE has no dispersion, so it binds large fragments too weakly. A star marks what is adsorbed. Each fragment is alone in its cell on a clean face, where a film that grows is crowded and rough. Energies are electronic, with no zero-point energy unless they say so. Against 9 binding energies of H, O and small molecules on Ru, Rh and Ir, derived from measurements, the mean absolute error was 0.33 eV (29% of the mean size) in rev-vdW-DF2, 0.49 (43%) in r²SCAN+rVV10, 0.33 (29%) in optB88-vdW and 0.29 (25%) in RPBE. In rev-vdW-DF2, all of them were too strong. RPBE's error is mostly that of NH₃ and two alkanes, which it binds too weakly or not at all. In rev-vdW-DF2, 7 differences between them of over 0.2 eV (0.61 on average) were 25% off, and 100% had the right sign. So rev-vdW-DF2 missed our pass mark (0.2 eV and 25%, with differences under 50% off and 85% right in sign). Trends between faces are barely tested. No measured case had a halogen, a precursor or a large ligand, or was on Mo or a compound. In all 26 whole reactions that were checked against tabulated enthalpies (of metal halides, carbonyls and RuO₄), all four methods put the way from the gaseous precursor to the film too far uphill, by a mean 1.6 to 1.9 eV a molecule (47% to 57% of the mean size). Their spread doesn't show this error, and how it's shared among the steps is unknown."], "members": [{"member": "Al₃Sc(111)", "rev-vdW-DF2": -0.04, "r²SCAN+rVV10": -0.03, "optB88-vdW": -0.05, "RPBE": 0.51}, {"member": "ScSi(010)", "rev-vdW-DF2": 0.2, "r²SCAN+rVV10": 0.3, "optB88-vdW": 0.1, "RPBE": 0.79}], "agreement": {"margin": 0.05, "all methods but RPBE": {"on_each_member's_sign": {"agree": 1, "disagree": 0, "too_close_to_tell": 1}, "on_each_pair's_order": {"agree": 1, "disagree": 0}}, "all methods": {"on_each_member's_sign": {"agree": 1, "disagree": 0, "too_close_to_tell": 1}, "on_each_pair's_order": {"agree": 1, "disagree": 0}}, "r²SCAN+rVV10 against rev-vdW-DF2": {"on_each_member's_sign": {"agree": 1, "disagree": 0, "too_close_to_tell": 1}, "on_each_pair's_order": {"agree": 1, "disagree": 0}, "mean_difference": 0.055, "mean_absolute_difference_as_percent_of_the_mean_size": 45.8, "mean_absolute_difference_in_changes_between_members_as_percent_of_their_mean_size": 37.5}, "optB88-vdW against rev-vdW-DF2": {"on_each_member's_sign": {"agree": 1, "disagree": 0, "too_close_to_tell": 1}, "on_each_pair's_order": {"agree": 1, "disagree": 0}, "mean_difference": -0.055, "mean_absolute_difference_as_percent_of_the_mean_size": 45.8, "mean_absolute_difference_in_changes_between_members_as_percent_of_their_mean_size": 37.5}, "RPBE against rev-vdW-DF2": {"on_each_member's_sign": {"agree": 1, "disagree": 0, "too_close_to_tell": 1}, "on_each_pair's_order": {"agree": 1, "disagree": 0}, "mean_difference": 0.57, "mean_absolute_difference_as_percent_of_the_mean_size": 475.0, "mean_absolute_difference_in_changes_between_members_as_percent_of_their_mean_size": 16.7}}}, {"quantity": "the barrier, as the rise from the reactants to the highest of them, the top and the products, in eV", "methods_and_checks": ["Plane-wave PAW DFT. rev-vdW-DF2 made the structures and vibrations, from starts that learned potentials proposed, and r²SCAN+rVV10, optB88-vdW and RPBE are single points on those structures. optB88-vdW is close kin to rev-vdW-DF2, so their agreement shows little, and RPBE has no dispersion, so it binds large fragments too weakly. A star marks what is adsorbed. Each fragment is alone in its cell on a clean face, where a film that grows is crowded and rough. Energies are electronic, with no zero-point energy unless they say so. Against 15 barriers of small molecules on Ru, Rh, Ir and NiAl, derived from measurements (three are those of functionals that match molecular beams, one of them RPBE), the mean absolute error was 0.41 eV (46% of the mean size) in rev-vdW-DF2, 0.50 (55%) in r²SCAN+rVV10, 0.35 (39%) in optB88-vdW and 0.16 (18%) in RPBE. On average rev-vdW-DF2 put the 7 from the gas 0.56 eV (77%) too low, the 5 splittings on the surface 0.29 eV (31%) too low and the 3 recombinations 0.28 eV (22%) too high. In rev-vdW-DF2, 29 differences between them of over 0.2 eV (0.87 on average) were 58% off, and 86% had the right sign. So rev-vdW-DF2 missed our pass mark (0.2 eV and 25%, with differences under 50% off and 85% right in sign). RPBE met it. Trends between faces are barely tested. No measured case had a halogen, a precursor or a large ligand, or was on Mo or a silicide. In all 26 whole reactions that were checked against tabulated enthalpies (of metal halides, carbonyls and RuO₄), all four methods put the way from the gaseous precursor to the film too far uphill, by a mean 1.6 to 1.9 eV a molecule (47% to 57% of the mean size). Their spread doesn't show this error, and how it's shared among the steps is unknown."], "members": [{"member": "Al₃Sc(111)", "rev-vdW-DF2": 0.79, "r²SCAN+rVV10": 0.86, "optB88-vdW": 0.79, "RPBE": 1.2}, {"member": "ScSi(010)", "rev-vdW-DF2": 0.8, "r²SCAN+rVV10": 0.91, "optB88-vdW": 0.81, "RPBE": 0.98}], "agreement": {"margin": 0.05, "all methods but RPBE": {"on_each_member's_sign": {"agree": 2, "disagree": 0}, "on_each_pair's_order": {"agree": 0, "disagree": 0, "too_close_to_tell": 1}}, "all methods": {"on_each_member's_sign": {"agree": 2, "disagree": 0}, "on_each_pair's_order": {"agree": 0, "disagree": 0, "too_close_to_tell": 1}}, "r²SCAN+rVV10 against rev-vdW-DF2": {"on_each_member's_sign": {"agree": 2, "disagree": 0}, "on_each_pair's_order": {"agree": 0, "disagree": 0, "too_close_to_tell": 1}, "mean_difference": 0.09, "mean_absolute_difference_as_percent_of_the_mean_size": 11.3, "mean_absolute_difference_in_changes_between_members_as_percent_of_their_mean_size": null}, "optB88-vdW against rev-vdW-DF2": {"on_each_member's_sign": {"agree": 2, "disagree": 0}, "on_each_pair's_order": {"agree": 0, "disagree": 0, "too_close_to_tell": 1}, "mean_difference": 0.005, "mean_absolute_difference_as_percent_of_the_mean_size": 0.6, "mean_absolute_difference_in_changes_between_members_as_percent_of_their_mean_size": null}, "RPBE against rev-vdW-DF2": {"on_each_member's_sign": {"agree": 2, "disagree": 0}, "on_each_pair's_order": {"agree": 0, "disagree": 0, "too_close_to_tell": 1}, "mean_difference": 0.295, "mean_absolute_difference_as_percent_of_the_mean_size": 37.1, "mean_absolute_difference_in_changes_between_members_as_percent_of_their_mean_size": null}}}]}